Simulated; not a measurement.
{"material": "amorphous Ni₅₅N₂₀Al₁₄B₁₁", "nominal_atomic_percent": {"Al": 14.0, "B": 11.0, "N": 20.0, "Ni": 55.0}, "how_its_cells_were_made": "The learned potential PET-MAD-S 1.6 cooled 6 melts of about 100 atoms (starting temperature 2500 to 2800 K) at 69 to 77 K/ps, with its pressure corrected to DFT's, to 45% of their starting temperature, and then to 300 K in a few ps. VASP, in r²SCAN at one k-point, without spin, then relaxed each glass's atoms and volume at 0 K. Springs keep nitrogen atoms from pairing while a cell is hot, so a real melt might lose that nitrogen as gas. So fast a quench leaves more disorder than a real glass has, and the composition may really crystallise or unmix.", "cell": "Number 1 of 6. One cell's values scatter about the glass's.", "atoms_in_the_cell": {"Al": 14, "B": 11, "N": 19, "Ni": 54}, "structure": {"method": "A learned potential's quench, relaxed in r²SCAN by VASP.", "cubic_cell_side_angstrom": 10.026, "positions_angstrom": {"Al": [[8.5, 4.7, 2.85], [6.04, 9.48, 9.74], [7.64, 7.15, 8.28], [0.87, 0.49, 6.09], [3.02, 5.09, 2.79], [8.31, 0.53, 8.87], [5.75, 8.28, 5.14], [4.43, 1.69, 4.66], [6.53, 2.49, 8.15], [0.38, 2.71, 4.58], [0.61, 5.59, 1.45], [9.06, 4.06, 7.89], [7.62, 0.7, 2.0], [8.73, 8.32, 1.15]], "B": [[4.89, 5.42, 5.91], [4.01, 5.27, 9.83], [4.93, 8.02, 7.85], [2.37, 5.22, 6.02], [5.48, 2.64, 1.17], [2.2, 9.02, 3.4], [8.52, 5.7, 9.78], [0.91, 9.57, 0.35], [0.13, 6.05, 5.19], [1.61, 3.35, 8.69], [4.36, 9.39, 1.31]], "N": [[5.79, 6.67, 1.93], [5.75, 6.43, 5.4], [4.79, 8.86, 6.7], [6.01, 7.84, 8.76], [6.33, 0.64, 8.27], [7.58, 1.06, 5.46], [6.0, 2.96, 9.92], [8.47, 7.89, 6.82], [3.11, 1.29, 8.77], [8.77, 7.12, 9.77], [8.5, 2.32, 8.34], [1.44, 6.32, 5.74], [0.25, 0.0, 9.19], [7.75, 9.77, 0.41], [7.7, 5.26, 8.58], [2.18, 8.03, 8.4], [0.48, 1.98, 1.33], [8.96, 4.82, 0.85], [3.65, 5.55, 6.67]], "Ni": [[0.12, 3.43, 0.18], [0.83, 4.82, 3.73], [8.91, 2.01, 6.36], [2.07, 7.1, 4.08], [4.37, 0.29, 7.96], [1.08, 3.76, 6.71], [9.66, 8.99, 7.66], [0.49, 8.97, 4.34], [0.64, 7.53, 9.31], [8.95, 4.46, 5.46], [6.84, 5.08, 4.55], [1.88, 1.78, 0.1], [4.95, 6.47, 3.57], [3.31, 4.32, 8.16], [9.1, 2.48, 2.36], [0.42, 1.79, 8.18], [5.28, 0.89, 2.24], [6.05, 0.44, 6.38], [8.99, 0.91, 4.21], [5.91, 8.53, 2.29], [7.5, 3.62, 0.75], [7.31, 6.72, 2.9], [2.76, 2.1, 7.14], [1.12, 5.23, 8.84], [1.11, 8.15, 1.79], [8.15, 9.34, 5.81], [5.76, 4.71, 9.18], [2.64, 3.44, 4.85], [3.24, 9.62, 5.83], [8.39, 6.86, 5.33], [2.12, 0.96, 4.11], [5.13, 4.88, 1.59], [5.0, 7.03, 0.29], [6.84, 4.59, 6.93], [4.83, 4.06, 4.08], [4.16, 9.44, 3.69], [6.71, 2.68, 5.34], [8.29, 8.76, 3.4], [9.69, 6.87, 3.31], [3.46, 6.72, 8.27], [2.66, 0.21, 1.83], [0.27, 0.36, 2.2], [2.56, 6.38, 0.56], [2.63, 4.01, 0.47], [1.57, 2.84, 2.47], [1.63, 7.95, 6.67], [4.74, 3.43, 6.43], [2.9, 8.66, 10.0], [6.65, 2.91, 2.9], [6.52, 0.29, 4.1], [3.46, 7.78, 2.2], [4.21, 1.09, 0.2], [2.04, 9.93, 8.1], [3.86, 2.74, 2.32]]}}, "density": {"method": "The volume that VASP's r²SCAN gave after the learned potential's quench.", "known_error": "Against 31 measured amorphous metals it was 3% high on average, and its root-mean-square error in a change was 9%.", "g_per_cm3": 6.48}, "resistivity": {"method": "Calculated by the Kubo–Greenwood formula, in r²SCAN without spin, by our plane-wave PAW DFT code, at 500 eV on a shifted 3×3×3 mesh. The formula's delta function is broadened to a half-width of 0.1 eV at 1/e of its height. The conductivity is averaged over the axes. The structure is VASP's relaxed one, with no thermal motion, so the temperature enters only by the Fermi function. Spin–orbit coupling, localisation beyond the cell, and a real sample's impurities, voids and surfaces are left out.", "known_error": "It narrowly missed our bar on 93 measured amorphous metals with under 40% of Mn, Fe and Co. It was about 10% low on average, and the root-mean-square error of the logarithm was 26% (32% among films), against 53% for one constant. By a split made afterwards, the 71 that are based on transition metals give 21% against 28%, with 83% of clearly different pairs in the right order, where our bar is 85%. All ten that measure over 300 µΩ cm came out at 0.4 to 0.7 of that. Only one of the 93 held nitrogen, and none was a boride or phosphide of an early transition metal.", "at_300_k_microohm_cm": 220.0, "at_other_broadenings_microohm_cm": {"0.05 eV": 228.0, "0.2 eV": 212.0, "0.4 eV": 208.0}, "notes_on_the_results": {"cautions": ["The ten checked alloys that were calculated at over 200 µΩ cm came out at 0.5 to 1.4 of their measured values, and mostly too low."]}}, "density_of_states": {"method": "Our sums over the same levels, in r²SCAN without spin, by our plane-wave PAW DFT code, each broadened by exp(−x²/s²) with s = 0.15 eV, and counting both spins.", "known_error": "It wasn't checked against measurements. A measured Sommerfeld coefficient is larger than the bare one, by the electrons' coupling to vibrations and spins.", "at_the_fermi_level_per_ev_and_atom": 0.54}, "run_times": ["r²SCAN ground state and Kubo–Greenwood sums in our DFT code (98 atoms): 150 s on 16 vCPUs (AMD EPYC)."]}